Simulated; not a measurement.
{"formula": "Mg2Ni3Sb", "space_group": "R-3m", "property": "plasma frequency and Fermi velocity", "method": {"name": "r²SCAN", "program": "The DFT code and BoltzTraP2 26.3.1", "known_error": "In our tests on 28 metals, its plasma frequencies missed the measured ones by 13% in the median and were mostly too high, most of all in the magnets Fe and FeSn, at 1.7 and 2.6 times the measured."}, "notes": ["BoltzTraP2 interpolated the bands from 1652 irreducible k-points. The sums over the Fermi surface are at 300 K, without spin–orbit coupling. The plasma frequency is Drude's, unscreened. All electrons are taken to have one mean free path λ, which isn't calculated. Correlations that make electrons heavier are left out."], "structure": {"cell": {"a": 5.107, "c": 11.898}, "sites": [["Mg", "6c", 0, 0, 0.3785], ["Ni", "9d", 0.5, 0, 0.5], ["Sb", "3a", 0, 0, 0]], "relaxed_in": "r²SCAN", "starting_structure": "a calculated one from the Alexandria database"}, "values": {"plasma_frequency_eV": 4.69, "rms_fermi_velocity_1e5_m_per_s": 4.83, "resistivity_times_mean_free_path_1e-16_ohm_m2": 12.0, "lowest_plasma_frequency_eV": 3.36, "highest_plasma_frequency_eV": 6.59, "resistivity_times_mean_free_path_along_best_axis_1e-16_ohm_m2": 6.71, "resistivity_times_mean_free_path_along_worst_axis_1e-16_ohm_m2": 19.8}, "ground_state": {"method": "r²SCAN", "program": "dft", "energy_above_hull_meV_per_atom": 74, "magnetic_order": "none"}, "notes_on_the_results": {"notes": ["The plasma frequency is 3.36 eV in the ab plane and 6.59 along c, with a root mean square of 4.69. On their own k-mesh, these sums have 0.54 states per eV and atom at the Fermi level.", "The resistivity times λ is 19.8 × 10⁻¹⁶ Ω m² in the ab plane and 6.71 along c, with a harmonic mean of 12.0."]}, "run_times": {"this_property": ["r²SCAN single point with band energies, 5 runs (6 atoms, 8×8×8 k-mesh): from 13 s (bands at 111 k-points) to 22 s (bands at 320 k-points) on 4 vCPUs (AMD EPYC), summing to 91 s.", "r²SCAN single point with band energies, 2 runs (6 atoms, 8×8×8 k-mesh): 6 s (bands at 670 k-points) and 16 s (bands at 1,652 k-points) on 16 vCPUs (AMD EPYC).", "BoltzTraP2, band interpolation and Boltzmann transport, 4 runs (6 atoms): from 5 s (4 bands, 111 irreducible k-points) to 22 s (5 bands, 1,652 irreducible k-points) on 4 vCPUs (AMD EPYC), summing to 39 s.", "Together these used 15 vCPU-minutes."]}}